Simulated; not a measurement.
{"formula": "Li2PbGeS4", "space_group": "I-42m", "property": "an insulator's gap by self-consistent GW, the same whatever the starting functional", "method": {"name": "QSGW, starting from the crystal as relaxed in r²SCAN", "program": "VASP 6.6.1; our DFT code", "as_run": ["QSGW, by VASP on top of our DFT code's G₀W₀, on the structure that r²SCAN relaxed in our DFT code, without spin–orbit coupling or phonons. Starting from HSE06, the levels and orbitals are iterated in both G and the screening."], "by_quantity": ["band gap, least direct gap: QSGW"], "in_general": "Quasiparticle self-consistent GW iterates the levels and orbitals until they reproduce themselves, so it doesn't depend on the starting functional. Its screening lacks the attraction between electrons and holes and is too weak, so its gaps were 0.55 eV wider than measured ones on average over 154 crystals (Großmann and colleagues, 2025). Spin–orbit coupling and phonons, which both narrow gaps, are left out. Our DFT code calculates the first step and VASP the further cycles. Our own scripts extrapolate the first step in plane waves and k-points, add the cycles' change, corrected for their coarse mesh, and interpolate onto denser bands."}, "notes": ["QSGW, by VASP on top of our DFT code's G₀W₀, on the structure that r²SCAN relaxed in our DFT code, without spin–orbit coupling or phonons. Starting from HSE06, the levels and orbitals are iterated in both G and the screening.", "Spin–orbit coupling on Pb can narrow the gap by tenths of an eV or more where its p or d states form a band edge, above all a degenerate one."], "values": {"band_gap_by_QSGW_in_eV": 4.14, "least_direct_gap_by_QSGW_in_eV": 4.24}, "structure": {"cell": {"a": 6.523, "c": 7.871}, "sites": [["Li", "4d", 0, 0.5, 0.25], ["Pb", "2a", 0, 0, 0], ["Ge", "2b", 0, 0, 0.5], ["S", "8i", 0.197, 0.197, 0.3388]], "relaxed_in": "r²SCAN", "starting_structure": "a measured one from the Crystallography Open Database"}, "notes_on_the_results": {"notes": ["Band gap by QSGW: 4.14 eV, indirect, from the zone-boundary point k = (0.5, 0, 0.5) to a point near k = (0.67, 0, 0.16). The least direct gap is 4.24 eV, at a point near k = (0.65, 0, 0.21). Other k-points, in another valley or along a flat band, lie so near an edge in energy that whether the gap is direct is too close to tell. Here k is in the reciprocal axes of the conventional cell.", "Between the two edge states HSE06 gives a gap of 3.10 eV, one step of GW from it gives 3.67 and QSGW gives 4.14."], "on_the_method": {"caveats": ["The numerical error is about ±0.12 eV, its largest part from the first step's extrapolations."], "uncertainty_of_the_calculation": {"band gap": "0.12 eV"}}}, "run_times": {"this_calculation": ["Our DFT code, G₀W₀@HSE06 quasiparticle energies with their ground state, 2 runs (8 atoms, 409 bands, 100 eV screening cutoff): 5.1 min (16 k-points) and 9.7 min (32 k-points) on 4 vCPUs (Intel Xeon).", "Our DFT code, G₀W₀@r²SCAN quasiparticle energies with their ground state, 4 runs (8 atoms, 4 k-points): from 22 s (409 bands, 100 eV screening cutoff) to 12 min (1,627 bands, 260 eV screening cutoff) on 4 vCPUs (Intel Xeon), summing to 16 min.", "Our DFT code, r²SCAN single point with band energies (8 atoms, 75 k-points, bands at 5 k-points): 7 s on 4 vCPUs (Intel Xeon)."]}}